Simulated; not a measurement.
{"material": "Pt₃Zn on GaN(000-1)", "family": "contacts to nitride semiconductors", "design": {"semiconductor": "GaN", "face": "(000-1)", "contact": "Pt3Zn"}, "name": "Pt₃Zn on GaN(000-1)", "semiconductor": "GaN", "semiconductor_face": "(000-1)", "contact": "Pt3Zn", "contact_structure": "relaxed from COD 1522607", "contact_space_group": "Pm-3m", "spin": "none, so any magnetic order is left out", "terminating_element": null, "segregated_element": null, "method": "Periodic cells of alternating semiconductor and contact, each with two interfaces and its own orientation of the contact, which takes the strain. The learned potential PET-MAD chose each cell's endings and arrangement. Our DFT code then relaxed all but the semiconductor's middle in r²SCAN (PAW, 480 eV). A barrier joins r²SCAN's Fermi level to the bulk's HSE06 band edges through the electrostatic potential in that middle, with spin–orbit coupling in the valence edge. It is the named face's, and the interface energy is the mean of that face's and the opposite one's. The interface energy is against the bulk semiconductor and the strained contact, whose strain energy is the learned potential's, at the chemical potentials given, which are in the middle of any range that is left free, and against the pure element for any added atoms. That with no reservoir has each cell at the potentials that favour it least, of those that the two crystals allow. A relaxation has settled once its forces are under 0.12 eV/Å and the next step promises under 0.03 eV, or once they are under 0.35 eV/Å and two steps have gained under 0.03 eV.", "check_against_measurements": {"summary": "This method failed its comparison with measurements on such contacts. Against published electron barriers of 13 contacts on GaN and AlN, it was 1.16 eV off (root mean square), though studies of n-type and p-type layers differ by more than that among themselves. Within one study, the difference between two contacts was 1.00 eV off, which is worse than the 0.42 eV of predicting none. AlGaN₂, BN, most compounds and interface energies are unchecked. That comparison came before the search was made to favour stoichiometric faces, and a rerun of most of its cases was still worse than predicting none. The calculated gaps of GaN and AlN are 3.15 and 5.61 eV, against a measured 3.43 (Liu et al., MRS Proceedings) and 6.02 (Physical Review B 82, 075208, 2010). So these values are this method's, and aren't known to be a real contact's.", "properties": {}}, "notes": ["on this polar face the barrier is rough, as the potential's slope in the semiconductor's middle is followed in a straight line to the face", "every interface is clean and at 0 K; the search lets the outer 3 to 4 Å of each crystal mix, which for a reactive metal can take up most or all of the contact, as that may be only 11 Å thick", "the search is short and can miss the lowest arrangement, and the barriers have no image lowering or band bending", "the k-mesh is shifted to leave out the zone's centre, so states at a band's very edge aren't sampled; a negative barrier means that the Fermi level lies in the band, and its size is rough", "VASP supplied the band edges' small steps from the k-mesh to the true extrema, and the spin–orbit shift", "in choosing the cells, any more or less N than a stoichiometric face has was priced at whichever end of the semiconductor's range of chemical potentials favours it least", "the search could add or remove outer atoms, so the element that meets the contact needn't be the one that usually ends this face"], "electron_barrier_eV": 1.74, "hole_barrier_eV": 1.41, "hse06_band_gap_eV": 3.15, "interface_energy_J_per_m2": 0.85, "interface_energy_with_no_reservoir_J_per_m2": 1.25, "values_are": "means over the cells", "cells_without_a_result": 0, "barrier_standard_error_eV": 0.25, "barrier_standard_error_is": "from these cells' scatter", "chemical_potentials_against_the_elements_eV": {"Ga": -0.65, "N": -0.65, "Pt": -0.24, "Zn": -0.73}, "cells": [{"contact_face": "(111)", "contact_strains_percent": [0.2, 0.2], "area_angstrom2": 26.4, "formula": "Ga26N24Pt18Zn6", "electron_barrier_eV": 1.99, "hole_barrier_eV": 1.16, "interface_energy_J_per_m2": 0.74, "rough_electron_barrier_at_the_opposite_face_eV": 1.43, "k_mesh": [6, 6, 1], "largest_force_eV_per_angstrom": 0.041, "relaxation_settled": true, "thickest_mixed_layer_angstrom": 0.0, "contact_atoms": 24, "contact_atoms_over_3.6_angstrom_from_the_semiconductors": 17, "structure_from_the_learned_potential": {"lattice_angstrom": [[4.783, 2.761, 0.0], [-4.783, 2.761, 0.0], [0.006, 1.853, 36.337]], "species": ["Zn", "Pt", "Pt", "Pt", "Zn", "Pt", "Pt", "Pt", "Ga", "Ga", "Ga", "N", "N", "N", "Ga", "Ga", "Ga", "N", "N", "N", "Ga", "Ga", "Ga", "N", "N", "N", "Ga", "Ga", "Ga", "N", "N", "N", "Ga", "Ga", "Ga", "N", "N", "N", "Ga", "Ga", "Ga", "N", "N", "N", "Ga", "Ga", "Ga", "N", "N", "N", "Ga", "Ga", "Ga", "N", "N", "N", "Ga", "Ga", "Pt", "Pt", "Pt", "Zn", "Pt", "Pt", "Pt", "Zn", "Zn", "Pt", "Pt", "Pt", "Zn", "Pt", "Pt", "Pt"], "cartesian_positions_angstrom": [[3.181, 3.679, -15.39], [0.828, 5.044, -15.43], [-1.607, 3.717, -15.427], [0.76, 2.271, -15.427], [-0.01, 3.682, -13.244], [-0.024, 0.819, -13.102], [2.306, 2.357, -13.103], [-2.308, 2.331, -13.101], [-1.62, 2.733, -10.724], [1.629, 2.746, -10.722], [-0.005, 0.031, -10.724], [0.0, 3.677, -10.124], [1.595, 0.916, -10.035], [3.189, 3.677, -10.009], [-0.0, 3.678, -8.129], [1.594, 0.917, -8.089], [-1.594, 0.917, -8.075], [0.002, 5.509, -7.461], [-1.588, 2.764, -7.461], [1.584, 2.76, -7.461], [-1.59, 2.764, -5.508], [0.002, -0.006, -5.508], [1.59, 2.761, -5.509], [-3.189, 3.68, -4.872], [3.188, 3.68, -4.874], [-0.0, 3.68, -4.866], [-3.188, 3.682, -2.917], [3.188, 3.682, -2.917], [0.0, 3.682, -2.917], [-1.594, 2.761, -2.277], [0.0, 0.0, -2.277], [1.594, 2.761, -2.277], [-1.594, 2.761, -0.32], [0.0, 0.0, -0.32], [1.594, 2.761, -0.32], [-3.188, 3.682, 0.32], [3.188, 3.682, 0.32], [0.0, 3.682, 0.32], [-3.188, 3.682, 2.277], [3.188, 3.682, 2.277], [0.0, 3.682, 2.277], [-1.594, 2.761, 2.917], [0.0, 0.0, 2.917], [1.594, 2.761, 2.917], [-1.593, 2.764, 4.868], [0.001, 0.003, 4.868], [1.595, 2.764, 4.88], [-3.189, 3.673, 5.504], [3.198, 3.689, 5.504], [-0.009, 3.69, 5.504], [1.596, 0.988, 7.462], [0.055, 3.653, 7.461], [3.132, 3.654, 7.462], [1.593, 2.764, 8.074], [-1.594, 2.765, 8.084], [-0.0, 5.526, 8.092], [0.001, 0.01, 9.964], [-1.59, 2.768, 9.956], [-3.186, 2.768, 11.84], [-0.797, 4.152, 11.841], [-0.791, 1.392, 11.844], [1.598, 2.774, 12.018], [0.799, 1.385, 14.193], [0.801, 4.156, 14.195], [3.198, 2.77, 14.196], [-1.588, 2.773, 14.179], [0.002, 0.008, 16.424], [-2.398, 1.388, 16.449], [2.4, 1.392, 16.448], [0.004, 2.76, 16.448], [1.594, 2.769, 18.683], [-0.791, 4.144, 18.671], [-0.802, 1.382, 18.671], [-3.189, 2.775, 18.671]]}, "structure_relaxed_in_r2scan": {"lattice_angstrom": [[4.783, 2.761, 0.0], [-4.783, 2.761, 0.0], [0.03, 1.852, 36.312]], "species": ["Zn", "Pt", "Pt", "Pt", "Zn", "Pt", "Pt", "Pt", "Ga", "Ga", "Ga", "N", "N", "N", "Ga", "Ga", "Ga", "N", "N", "N", "Ga", "Ga", "Ga", "N", "N", "N", "Ga", "Ga", "Ga", "N", "N", "N", "Ga", "Ga", "Ga", "N", "N", "N", "Ga", "Ga", "Ga", "N", "N", "N", "Ga", "Ga", "Ga", "N", "N", "N", "Ga", "Ga", "Ga", "N", "N", "N", "Ga", "Ga", "Pt", "Pt", "Pt", "Zn", "Pt", "Pt", "Pt", "Zn", "Zn", "Pt", "Pt", "Pt", "Zn", "Pt", "Pt", "Pt"], "cartesian_positions_angstrom": [[3.177, 3.674, -15.426], [0.826, 5.038, -15.423], [-1.61, 3.722, -15.422], [0.751, 2.264, -15.422], [0.003, 3.672, -13.256], [-0.025, 0.792, -13.113], [2.298, 2.375, -13.112], [-2.277, 2.335, -13.115], [-1.624, 2.736, -10.724], [1.631, 2.75, -10.726], [-0.007, 0.037, -10.722], [-0.0, 3.681, -10.131], [1.595, 0.921, -10.034], [3.189, 3.682, -10.003], [0.0, 3.681, -8.134], [1.595, 0.92, -8.084], [-1.594, 0.92, -8.069], [0.003, 5.511, -7.463], [-1.586, 2.769, -7.462], [1.583, 2.763, -7.463], [-1.59, 2.765, -5.505], [0.002, -0.006, -5.505], [1.589, 2.762, -5.505], [-3.188, 3.681, -4.875], [3.189, 3.681, -4.878], [0.0, 3.681, -4.868], [-3.188, 3.682, -2.917], [3.188, 3.682, -2.917], [0.0, 3.682, -2.917], [-1.594, 2.761, -2.277], [0.0, 0.0, -2.277], [1.594, 2.761, -2.277], [-1.594, 2.761, -0.32], [0.0, 0.0, -0.32], [1.594, 2.761, -0.32], [-3.188, 3.682, 0.32], [3.188, 3.682, 0.32], [0.0, 3.682, 0.32], [-3.188, 3.682, 2.277], [3.188, 3.682, 2.277], [0.0, 3.682, 2.277], [-1.594, 2.761, 2.917], [0.0, 0.0, 2.917], [1.594, 2.761, 2.917], [-1.594, 2.763, 4.873], [0.0, 0.002, 4.87], [1.595, 2.764, 4.879], [-3.19, 3.675, 5.508], [3.197, 3.687, 5.508], [-0.006, 3.69, 5.508], [1.594, 0.991, 7.466], [0.059, 3.652, 7.467], [3.131, 3.651, 7.467], [1.595, 2.765, 8.097], [-1.594, 2.765, 8.089], [0.001, 5.526, 8.11], [0.002, 0.007, 9.98], [-1.6, 2.769, 9.952], [-3.174, 2.775, 11.852], [-0.796, 4.136, 11.844], [-0.807, 1.396, 11.842], [1.592, 2.77, 11.94], [0.789, 1.391, 14.175], [0.789, 4.152, 14.176], [3.184, 2.772, 14.176], [-1.604, 2.771, 14.175], [0.001, 0.007, 16.396], [-2.398, 1.387, 16.424], [2.391, 1.39, 16.426], [-0.002, 2.766, 16.419], [1.606, 2.765, 18.665], [-0.787, 4.144, 18.648], [-0.78, 1.381, 18.643], [-3.175, 2.76, 18.654]]}}, {"contact_face": "(100)", "contact_strains_percent": [0.2, -3.5], "area_angstrom2": 44.0, "formula": "Ga43N40Pt32Zn11", "electron_barrier_eV": 1.49, "hole_barrier_eV": 1.66, "interface_energy_J_per_m2": 0.96, "rough_electron_barrier_at_the_opposite_face_eV": 1.51, "k_mesh": [6, 4, 1], "largest_force_eV_per_angstrom": 0.07, "relaxation_settled": true, "thickest_mixed_layer_angstrom": 0.4, "contact_atoms": 43, "contact_atoms_over_3.6_angstrom_from_the_semiconductors": 30, "structure_from_the_learned_potential": {"lattice_angstrom": [[4.783, 2.761, 0.0], [-6.377, 5.523, 0.0], [-0.535, 0.782, 36.651]], "species": ["Pt", "Zn", "Pt", "Pt", "Zn", "Zn", "Zn", "Pt", "Pt", "Pt", "Pt", "Pt", "Ga", "Ga", "Ga", "Ga", "Ga", "N", "N", "N", "N", "N", "Ga", "Ga", "Ga", "Ga", "Ga", "N", "N", "N", "N", "N", "Ga", "Ga", "Ga", "Ga", "Ga", "N", "N", "N", "N", "N", "Ga", "Ga", "Ga", "Ga", "Ga", "N", "N", "N", "N", "N", "Ga", "Ga", "Ga", "Ga", "Ga", "N", "N", "N", "N", "N", "Ga", "Ga", "Ga", "Ga", "Ga", "N", "N", "N", "N", "N", "Ga", "Ga", "Ga", "Ga", "Ga", "N", "N", "N", "N", "N", "Ga", "Ga", "Ga", "Ga", "Ga", "N", "N", "N", "N", "N", "Zn", "Ga", "Ga", "Ga", "Pt", "Pt", "Pt", "Pt", "Pt", "Pt", "Zn", "Zn", "Zn", "Pt", "Pt", "Pt", "Pt", "Pt", "Pt", "Pt", "Pt", "Pt", "Zn", "Zn", "Zn", "Pt", "Pt", "Pt", "Pt", "Pt", "Pt", "Pt", "Pt", "Pt"], "cartesian_positions_angstrom": [[-3.45, 6.139, -14.995], [-2.231, 3.806, -15.028], [-0.639, 1.646, -14.98], [0.207, 5.118, -14.964], [1.778, 3.0, -15.003], [-1.04, 7.496, -15.056], [-0.206, 3.41, -13.031], [3.791, 2.523, -13.028], [-1.767, 5.406, -12.955], [2.225, 4.866, -13.005], [-4.294, 4.255, -12.976], [1.28, 1.395, -12.938], [-0.015, 5.561, -10.783], [-3.175, 5.508, -10.756], [1.627, 2.736, -10.749], [0.016, 0.006, -10.713], [-1.642, 2.738, -10.701], [-0.003, 3.678, -10.135], [-4.762, 6.424, -10.039], [-1.596, 6.453, -10.037], [-3.199, 3.678, -10.032], [3.186, 3.669, -10.037], [0.001, 3.682, -8.136], [-1.594, 6.439, -8.091], [-4.777, 6.436, -8.084], [-3.194, 3.682, -8.088], [3.19, 3.675, -8.084], [-1.588, 2.762, -7.472], [1.586, 2.761, -7.469], [-0.001, 5.511, -7.465], [-6.375, 5.518, -7.452], [-3.186, 5.519, -7.448], [-3.186, 5.521, -5.5], [-1.59, 2.762, -5.514], [0.001, 5.517, -5.511], [0.001, -0.001, -5.502], [1.591, 2.763, -5.512], [-4.782, 6.444, -4.87], [-3.188, 3.677, -4.872], [-1.591, 6.441, -4.869], [3.186, 3.682, -4.874], [-0.001, 3.68, -4.869], [-4.783, 6.443, -2.917], [-3.188, 3.682, -2.917], [-1.594, 6.443, -2.917], [3.188, 3.682, -2.917], [0.0, 3.682, -2.917], [-3.188, 5.522, -2.277], [-1.594, 2.761, -2.277], [0.0, 5.522, -2.277], [0.0, 0.0, -2.277], [1.594, 2.761, -2.277], [-3.188, 5.522, -0.32], [-1.594, 2.761, -0.32], [0.0, 5.522, -0.32], [0.0, 0.0, -0.32], [1.594, 2.761, -0.32], [-4.783, 6.443, 0.32], [-3.188, 3.682, 0.32], [-1.594, 6.443, 0.32], [3.188, 3.682, 0.32], [0.0, 3.682, 0.32], [-4.783, 6.443, 2.277], [-3.188, 3.682, 2.277], [-1.594, 6.443, 2.277], [3.188, 3.682, 2.277], [0.0, 3.682, 2.277], [-3.188, 5.522, 2.917], [-1.594, 2.761, 2.917], [0.0, 5.522, 2.917], [0.0, 0.0, 2.917], [1.594, 2.761, 2.917], [-3.178, 5.508, 4.863], [-1.585, 2.778, 4.889], [0.017, 5.523, 4.889], [-0.018, -0.01, 4.846], [1.586, 2.78, 4.863], [-4.795, 6.438, 5.406], [-3.18, 3.685, 5.565], [-1.587, 6.44, 5.5], [3.189, 3.69, 5.499], [0.007, 3.69, 5.564], [3.149, 3.664, 7.448], [0.065, 3.648, 7.555], [-1.632, 6.419, 7.448], [-4.799, 6.433, 7.307], [-3.186, 3.755, 7.555], [-3.241, 5.607, 8.091], [1.642, 2.675, 8.093], [-6.373, 5.525, 8.031], [-1.587, 2.748, 8.148], [-0.009, 5.536, 8.148], [2.458, 1.431, 9.689], [-1.462, 2.572, 10.048], [-1.534, 8.323, 9.939], [-0.103, 5.739, 10.048], [-4.45, 5.087, 11.54], [-2.098, 6.451, 11.537], [0.583, 1.89, 11.548], [2.941, 3.246, 11.538], [1.614, 5.534, 11.819], [-0.78, 4.157, 11.82], [-2.642, 4.644, 13.68], [-1.554, 8.31, 13.556], [1.107, 3.68, 13.679], [-3.943, 6.93, 13.635], [-0.279, 6.08, 13.715], [-1.26, 2.244, 13.715], [2.965, 3.23, 15.691], [-4.493, 5.095, 15.686], [-0.764, 4.162, 15.646], [1.627, 5.543, 15.652], [0.58, 1.864, 15.675], [-2.108, 6.462, 15.685], [1.125, 3.726, 17.654], [-1.568, 8.301, 17.673], [-2.648, 4.606, 17.657], [-1.28, 2.339, 17.656], [-3.961, 6.924, 17.671], [-0.238, 5.992, 17.658], [3.003, 3.252, 19.654], [-4.551, 5.065, 19.654], [-0.748, 4.167, 19.622], [1.641, 5.553, 19.684], [0.592, 1.9, 19.65], [-2.136, 6.411, 19.651]]}, "structure_relaxed_in_r2scan": {"lattice_angstrom": [[4.783, 2.761, 0.0], [-6.377, 5.523, 0.0], [-0.552, 0.767, 36.617]], "species": ["Pt", "Zn", "Pt", "Pt", "Zn", "Zn", "Zn", "Pt", "Pt", "Pt", "Pt", "Pt", "Ga", "Ga", "Ga", "Ga", "Ga", "N", "N", "N", "N", "N", "Ga", "Ga", "Ga", "Ga", "Ga", "N", "N", "N", "N", "N", "Ga", "Ga", "Ga", "Ga", "Ga", "N", "N", "N", "N", "N", "Ga", "Ga", "Ga", "Ga", "Ga", "N", "N", "N", "N", "N", "Ga", "Ga", "Ga", "Ga", "Ga", "N", "N", "N", "N", "N", "Ga", "Ga", "Ga", "Ga", "Ga", "N", "N", "N", "N", "N", "Ga", "Ga", "Ga", "Ga", "Ga", "N", "N", "N", "N", "N", "Ga", "Ga", "Ga", "Ga", "Ga", "N", "N", "N", "N", "N", "Zn", "Ga", "Ga", "Ga", "Pt", "Pt", "Pt", "Pt", "Pt", "Pt", "Zn", "Zn", "Zn", "Pt", "Pt", "Pt", "Pt", "Pt", "Pt", "Pt", "Pt", "Pt", "Zn", "Zn", "Zn", "Pt", "Pt", "Pt", "Pt", "Pt", "Pt", "Pt", "Pt", "Pt"], "cartesian_positions_angstrom": [[-3.441, 6.15, -14.941], [-2.151, 3.85, -15.043], [-0.652, 1.645, -14.956], [0.276, 5.13, -14.939], [1.75, 2.979, -15.011], [-1.02, 7.512, -15.046], [-0.193, 3.421, -13.028], [3.751, 2.557, -13.018], [-1.675, 5.494, -12.975], [2.254, 4.898, -13.01], [-4.192, 4.267, -12.977], [1.265, 1.364, -12.916], [-0.016, 5.564, -10.81], [-3.181, 5.494, -10.79], [1.615, 2.729, -10.748], [-0.01, -0.004, -10.713], [-1.659, 2.72, -10.712], [-0.014, 3.675, -10.145], [-4.774, 6.411, -10.046], [-1.608, 6.444, -10.044], [-3.205, 3.675, -10.024], [3.171, 3.658, -10.02], [-0.01, 3.677, -8.147], [-1.605, 6.432, -8.1], [-4.787, 6.43, -8.092], [-3.204, 3.677, -8.09], [3.177, 3.668, -8.078], [-1.596, 2.758, -7.47], [1.573, 2.754, -7.467], [-0.011, 5.504, -7.467], [-6.383, 5.512, -7.453], [-3.196, 5.516, -7.449], [-3.192, 5.518, -5.502], [-1.595, 2.76, -5.514], [-0.005, 5.512, -5.513], [-0.003, -0.006, -5.503], [1.584, 2.758, -5.511], [-4.787, 6.441, -4.868], [-3.193, 3.675, -4.872], [-1.596, 6.437, -4.868], [3.182, 3.678, -4.874], [-0.005, 3.677, -4.867], [-4.783, 6.443, -2.917], [-3.188, 3.682, -2.917], [-1.594, 6.443, -2.917], [3.188, 3.682, -2.917], [0.0, 3.682, -2.917], [-3.188, 5.522, -2.277], [-1.594, 2.761, -2.277], [0.0, 5.522, -2.277], [0.0, 0.0, -2.277], [1.594, 2.761, -2.277], [-3.188, 5.522, -0.32], [-1.594, 2.761, -0.32], [0.0, 5.522, -0.32], [0.0, 0.0, -0.32], [1.594, 2.761, -0.32], [-4.783, 6.443, 0.32], [-3.188, 3.682, 0.32], [-1.594, 6.443, 0.32], [3.188, 3.682, 0.32], [0.0, 3.682, 0.32], [-4.783, 6.443, 2.277], [-3.188, 3.682, 2.277], [-1.594, 6.443, 2.277], [3.188, 3.682, 2.277], [0.0, 3.682, 2.277], [-3.188, 5.522, 2.917], [-1.594, 2.761, 2.917], [0.0, 5.522, 2.917], [0.0, 0.0, 2.917], [1.594, 2.761, 2.917], [-3.178, 5.506, 4.863], [-1.588, 2.778, 4.892], [0.017, 5.52, 4.892], [-0.019, -0.011, 4.847], [1.584, 2.779, 4.863], [-4.794, 6.437, 5.4], [-3.182, 3.685, 5.568], [-1.588, 6.439, 5.496], [3.187, 3.691, 5.496], [0.006, 3.687, 5.567], [3.15, 3.664, 7.447], [0.064, 3.646, 7.562], [-1.63, 6.421, 7.446], [-4.803, 6.432, 7.303], [-3.188, 3.757, 7.564], [-3.241, 5.613, 8.086], [1.645, 2.672, 8.086], [-6.373, 5.526, 8.022], [-1.588, 2.748, 8.159], [-0.01, 5.535, 8.159], [2.464, 1.426, 9.689], [-1.468, 2.571, 10.059], [-1.53, 8.324, 9.933], [-0.107, 5.727, 10.059], [-4.446, 5.089, 11.524], [-2.089, 6.466, 11.545], [0.58, 1.88, 11.55], [2.944, 3.244, 11.526], [1.612, 5.535, 11.833], [-0.783, 4.156, 11.844], [-2.652, 4.656, 13.719], [-1.552, 8.31, 13.625], [1.11, 3.664, 13.715], [-3.942, 6.928, 13.616], [-0.28, 6.076, 13.704], [-1.265, 2.243, 13.704], [2.96, 3.224, 15.69], [-4.495, 5.098, 15.685], [-0.767, 4.162, 15.653], [1.625, 5.542, 15.654], [0.576, 1.865, 15.69], [-2.112, 6.456, 15.707], [1.091, 3.709, 17.646], [-1.569, 8.299, 17.654], [-2.619, 4.615, 17.652], [-1.307, 2.314, 17.649], [-3.968, 6.919, 17.677], [-0.214, 6.009, 17.655], [2.953, 3.243, 19.646], [-4.503, 5.069, 19.654], [-0.752, 4.169, 19.602], [1.643, 5.547, 19.661], [0.56, 1.856, 19.629], [-2.109, 6.462, 19.636]]}}], "notes_on_the_results": {"notes": ["the search could add or remove atoms at the chemical potentials given, as if from a reservoir, and the interface energy includes what that gained; had the two crystals been their only source, with pure elements left over, the same cells would give 1.25 J/m², or less if those elements reacted in turn"]}, "run_times": ["structure search with the learned potential PET-MAD, 2 runs (74 to 126 atoms): 568 to 1,055 s each on 16 vCPUs (AMD EPYC).", "r²SCAN relaxation in our DFT code, 2 runs (74 to 126 atoms): 108 to 214 s each on 16 vCPUs (AMD EPYC, Intel Xeon).", "r²SCAN single point in our DFT code (74 atoms): 246 s on 16 vCPUs (Intel Xeon).", "r²SCAN single point in our DFT code (126 atoms): 188 s on 16 vCPUs (AMD EPYC)."]}